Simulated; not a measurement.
{"material": "amorphous Hf₅₄Si₃₂Zr₁₄ oxide", "family": "amorphous high-κ oxides", "design": {"base": "Hf", "second": "Si", "second_percent": 32, "third": "Zr", "third_percent": 14, "fourth": null, "fourth_percent": 0, "nitrogen": 0}, "nominal_atomic_percent": {"Hf": 18.0, "O": 66.67, "Si": 10.67, "Zr": 4.67}, "method": "One cell of this glass, which learned potentials quenched from the melt and DFT then relaxed. One cell's values scatter about the glass's. Springs kept the hot anions from pairing. So fast a quench leaves more disorder than a real glass has, and the composition may really crystallise or unmix. VASP then calculated the cells in r²SCAN+rVV10 at one k-point, without spin. A cell counts as relaxed if no force is over 0.15 eV/Å. A learned potential proposes how the ions follow a strain or a field, and directions in which it slides are pinned. That can leave one cell's modulus a fifth too high. The moduli are Voigt's averages, an upper bound. Neighbours are counted within 1.32 times the cation's usual distance to its three nearest anions, and their means are over the cations. The mean bond length averages each kind of bond's median. The formation energy is from the elements' crystals and molecules, whose runs had their own cutoff and k-meshes, with no correction. The electrons' responses are plain r²SCAN's. The spectrum is of independent electrons on a finer mesh, with the empty bands raised by HSE06's shift. Tauc's line is fitted where α is 30,000 to 200,000 per cm, and no gap is given where it ends well below the cells' lowest transitions. The index is at 633 nm, from ε∞ in a finite field, with that spectrum's dispersion.", "check_against_measurements": {"summary": "Against measurements on dense films and bulk glasses of oxides and oxynitrides, this method's mean error, and its root-mean-square error in a change, were: density 1% low and 5% (45 cases); Young's modulus 18% low and 21% (29 cases); index 1% high and 3% (34 cases); dielectric constant κ 3% low and 37% (76 cases); Tauc gap 13% low and 23% (31 cases, and 1 with no value). Over amorphous materials of all sorts, they were 1% high and 2% for 50 bond lengths, and 1% high and 13% for 53 coordination numbers. No formation energy or thermal conductivity was compared.", "properties": {"density": {"bar": "met", "least_change_taken_as_resolved": "12%"}, "Young's modulus": {"bar": "missed, with an error in a change of 21% (23% among films), against a bar of 11% and 64% for predicting no change", "least_change_taken_as_resolved": "26%"}, "refractive index": {"bar": "missed, with an error in a change of 4.1% among films, against a bar of 3.5% and 19% for predicting no change", "least_change_taken_as_resolved": "7%"}, "dielectric constant κ": {"bar": "missed, with an error in a change of 37% (45% among films), against a bar of 15% and 90% for predicting no change", "least_change_taken_as_resolved": "57%"}, "Tauc gap": {"bar": "missed, with an error in a change of 23%, against a bar of 9% and 39% for predicting no change", "least_change_taken_as_resolved": "26%"}, "mean bond length": {"bar": "missed, with an error in a change of 2.7% among films, against a bar of 2% and 22% for predicting no change", "least_change_taken_as_resolved": "4%"}, "mean coordination number": {"bar": "missed, with an error in a change of 13% (15% among films), against a bar of 10% and 69% for predicting no change", "least_change_taken_as_resolved": "17%"}}}, "atoms_in_the_cell": {"Hf": 18, "O": 66, "Si": 10, "Zr": 5}, "density_g_per_cm3": 6.766, "mean_coordination": 5.545, "mean_bond_length_angstrom": 2.007, "formation_energy_ev_per_atom": -3.439, "failures": ["It gave no elastic constants. They came out unstable, which this method's noise can cause."], "structure_from_the_learned_potential": {"cubic_cell_side_angstrom": 10.714, "positions_angstrom": {"Hf": [[0.44, 5.571, 5.635], [8.273, 3.14, 2.974], [7.542, 4.92, 5.731], [0.895, 9.39, 0.325], [7.034, 0.722, 0.833], [9.614, 8.346, 6.043], [1.449, 0.121, 7.718], [7.328, 5.141, 9.461], [1.825, 3.489, 7.454], [7.038, 0.184, 4.324], [5.265, 2.808, 5.869], [8.06, 7.891, 0.998], [4.689, 10.328, 9.403], [2.371, 1.763, 10.663], [2.465, 7.466, 7.325], [1.93, 2.031, 4.509], [6.93, 0.549, 7.53], [3.709, 0.05, 2.353]], "O": [[6.139, 9.11, 4.317], [10.182, 2.642, 7.246], [5.27, 1.538, 8.358], [0.754, 7.48, 6.245], [1.357, 8.101, 9.218], [2.794, 5.999, 5.794], [3.195, 6.467, 0.483], [8.747, 0.816, 8.388], [3.607, 3.116, 9.953], [5.438, 5.032, 5.503], [7.54, 7.995, 9.708], [8.96, 4.081, 9.421], [7.218, 6.017, 7.53], [3.32, 2.112, 1.815], [0.724, 2.628, 3.041], [9.898, 8.185, 10.521], [1.169, 7.49, 1.64], [2.89, 0.412, 9.169], [5.756, 0.857, 5.795], [3.842, 2.783, 4.374], [0.859, 5.184, 7.617], [8.773, 9.635, 4.616], [6.409, 7.303, 2.361], [1.339, 3.748, 5.506], [7.525, 9.664, 1.569], [3.999, 3.55, 7.461], [2.198, 1.541, 6.502], [1.216, 2.22, 8.898], [9.697, 7.416, 8.195], [9.624, 4.048, 1.865], [4.936, 0.508, 0.457], [7.904, 9.086, 7.231], [9.17, 6.265, 5.661], [0.534, 5.938, 10.315], [3.117, 6.126, 8.678], [6.474, 2.899, 4.186], [2.14, 0.206, 3.647], [0.231, 8.619, 4.003], [6.076, 3.688, 9.456], [0.562, 6.015, 3.699], [5.566, 9.712, 7.674], [0.193, 10.584, 9.599], [10.436, 9.799, 7.184], [0.576, 2.579, 0.467], [10.647, 1.251, 5.071], [8.529, 1.115, 3.136], [9.358, 7.329, 2.352], [4.668, 7.29, 6.763], [5.547, 6.3, 9.602], [10.465, 10.129, 1.674], [6.818, 2.739, 1.592], [5.589, 0.764, 2.901], [2.622, 9.412, 7.126], [2.4, 10.535, 0.838], [8.72, 1.462, 0.183], [5.209, 4.885, 2.137], [1.567, 4.717, 1.594], [4.299, 8.363, 9.57], [8.21, 1.126, 5.914], [4.549, 6.994, 4.109], [6.967, 3.349, 6.821], [6.879, 10.562, 9.638], [9.06, 3.484, 4.995], [7.453, 5.769, 0.792], [4.299, 8.892, 2.367], [7.518, 5.132, 3.459]], "Si": [[9.508, 2.126, 5.89], [6.606, 5.658, 2.211], [0.114, 7.356, 2.982], [4.364, 6.257, 5.523], [5.333, 8.154, 3.332], [0.02, 7.173, 9.385], [4.019, 6.748, 9.827], [1.652, 6.103, 0.803], [0.427, 3.549, 1.777], [4.761, 3.026, 8.848]], "Zr": [[9.804, 2.294, 9.448], [9.062, 9.556, 8.912], [10.296, 10.544, 3.57], [6.245, 7.823, 8.078], [5.019, 2.944, 2.599]]}}, "structure_relaxed_by_dft": {"cubic_cell_side_angstrom": 10.71, "positions_angstrom": {"Hf": [[0.423, 5.554, 5.636], [8.269, 3.138, 2.971], [7.538, 4.919, 5.726], [0.911, 9.376, 0.318], [7.04, 0.723, 0.828], [9.611, 8.343, 6.05], [1.437, 0.124, 7.717], [7.335, 5.157, 9.443], [1.828, 3.488, 7.454], [7.037, 0.183, 4.319], [5.266, 2.798, 5.86], [8.059, 7.885, 0.997], [4.68, 10.325, 9.397], [2.373, 1.762, 10.658], [2.455, 7.458, 7.328], [1.935, 2.034, 4.51], [6.933, 0.563, 7.532], [3.721, 0.05, 2.347]], "O": [[6.138, 9.103, 4.301], [10.19, 2.658, 7.241], [5.273, 1.54, 8.372], [0.749, 7.468, 6.239], [1.354, 8.083, 9.227], [2.786, 5.981, 5.794], [3.196, 6.447, 0.491], [8.757, 0.833, 8.378], [3.595, 3.119, 9.932], [5.44, 5.032, 5.496], [7.533, 7.995, 9.705], [8.955, 4.077, 9.416], [7.209, 6.017, 7.517], [3.321, 2.113, 1.811], [0.697, 2.585, 3.029], [9.89, 8.188, 10.526], [1.173, 7.491, 1.647], [2.879, 0.402, 9.17], [5.758, 0.849, 5.797], [3.842, 2.792, 4.377], [0.86, 5.189, 7.621], [8.763, 9.637, 4.616], [6.408, 7.302, 2.352], [1.342, 3.746, 5.497], [7.529, 9.664, 1.565], [4.01, 3.549, 7.447], [2.205, 1.546, 6.501], [1.221, 2.208, 8.887], [9.685, 7.407, 8.2], [9.619, 4.061, 1.868], [4.938, 0.521, 0.447], [7.902, 9.09, 7.232], [9.151, 6.274, 5.657], [0.523, 5.932, 10.336], [3.123, 6.111, 8.672], [6.479, 2.9, 4.186], [2.177, 0.212, 3.654], [0.222, 8.625, 4.015], [6.08, 3.701, 9.455], [0.558, 6.015, 3.708], [5.561, 9.717, 7.682], [0.194, 10.577, 9.598], [10.431, 9.795, 7.186], [0.581, 2.591, 0.454], [10.654, 1.249, 5.074], [8.52, 1.11, 3.129], [9.356, 7.332, 2.356], [4.664, 7.292, 6.757], [5.552, 6.308, 9.6], [10.48, 10.108, 1.676], [6.815, 2.732, 1.596], [5.592, 0.769, 2.901], [2.61, 9.406, 7.137], [2.403, 10.537, 0.839], [8.73, 1.472, 0.196], [5.21, 4.886, 2.126], [1.568, 4.704, 1.618], [4.274, 8.361, 9.576], [8.209, 1.128, 5.909], [4.537, 6.993, 4.105], [6.967, 3.34, 6.82], [6.908, 10.551, 9.629], [9.06, 3.484, 4.991], [7.458, 5.77, 0.782], [4.302, 8.883, 2.337], [7.513, 5.13, 3.453]], "Si": [[9.51, 2.126, 5.889], [6.608, 5.659, 2.2], [0.115, 7.361, 2.99], [4.355, 6.252, 5.519], [5.324, 8.146, 3.317], [0.006, 7.16, 9.394], [4.017, 6.739, 9.831], [1.652, 6.092, 0.823], [0.419, 3.54, 1.779], [4.766, 3.038, 8.843]], "Zr": [[9.81, 2.296, 9.443], [9.041, 9.569, 8.925], [10.278, 10.551, 3.561], [6.239, 7.826, 8.068], [5.01, 2.953, 2.599]]}}, "run_times": ["melt and quench on the learned potential PET-MAD-S 1.6 (with VASP's single points, to correct its pressure), 6 runs (99 to 102 atoms): 2,975 to 6,195 s each on 4 vCPUs (AMD EPYC, Intel Xeon).", "r²SCAN+rVV10 relaxation in VASP, 6 runs (99 to 102 atoms): 358 to 853 s each on 16 vCPUs (AMD EPYC, Intel Xeon).", "r²SCAN response to a field in VASP, 4 runs (99 to 102 atoms): 1,378 to 2,530 s each on 16 vCPUs (AMD EPYC).", "r²SCAN+rVV10 force constants in VASP, 4 runs (99 to 102 atoms): 811 to 1,003 s each on 16 vCPUs (AMD EPYC, Intel Xeon).", "r²SCAN+rVV10 elastic constants in VASP, 5 runs (99 to 102 atoms): 897 to 1,695 s each on 16 vCPUs (AMD EPYC).", "HSE06 levels in VASP, 4 runs (99 to 102 atoms): 136 to 356 s each on 16 vCPUs (AMD EPYC, Intel Xeon).", "r²SCAN optical spectrum in VASP, 4 runs (99 to 102 atoms): 416 to 983 s each on 16 vCPUs (AMD EPYC).", "r²SCAN+rVV10 elastic constants in VASP, with no result: 870 s on 16 vCPUs (Intel Xeon)."]}